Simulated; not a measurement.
{"material": "amorphous Ta₆₆Zn₃₄ oxide", "family": "optical oxide films and glasses", "design": {"base": "Ta", "second": "Zn", "second_percent": 34, "third": null, "third_percent": 0, "fourth": null, "fourth_percent": 0}, "nominal_atomic_percent": {"O": 66.56, "Ta": 22.07, "Zn": 11.37}, "method": "One cell of this glass, which learned potentials quenched from the melt and DFT then relaxed. One cell's values scatter about the glass's. Springs kept the hot anions from pairing. So fast a quench leaves more disorder than a real glass has, and the composition may really crystallise or unmix. VASP then calculated the cells in r²SCAN+rVV10 at one k-point, without spin. A cell counts as relaxed if no force is over 0.15 eV/Å. A learned potential proposes how the ions follow a strain or a field, and directions in which it slides are pinned. That can leave one cell's modulus a fifth too high. The moduli are Voigt's averages, an upper bound. Neighbours are counted within 1.32 times the cation's usual distance to its three nearest anions, and their means are over the cations. The mean bond length averages each kind of bond's median. The formation energy is from the elements' crystals and molecules, whose runs had their own cutoff and k-meshes, with no correction. The electrons' responses are plain r²SCAN's. The spectrum is of independent electrons on a finer mesh, with the empty bands raised by HSE06's shift. Tauc's line is fitted where α is 30,000 to 200,000 per cm, and no gap is given where it ends well below the cells' lowest transitions. The index is at 633 nm, from ε∞ in a finite field, with that spectrum's dispersion.", "check_against_measurements": {"summary": "Against measurements on dense films and bulk glasses of oxides and oxynitrides, this method's mean error, and its root-mean-square error in a change, were: density 1% low and 5% (45 cases); Young's modulus 18% low and 21% (29 cases); index 1% high and 3% (34 cases); dielectric constant κ 3% low and 37% (76 cases); Tauc gap 13% low and 23% (31 cases, and 1 with no value). Over amorphous materials of all sorts, they were 1% high and 2% for 50 bond lengths, and 1% high and 13% for 53 coordination numbers. No formation energy or thermal conductivity was compared.", "properties": {"density": {"bar": "met", "least_change_taken_as_resolved": "12%"}, "Young's modulus": {"bar": "missed, with an error in a change of 21% (23% among films), against a bar of 11% and 64% for predicting no change", "least_change_taken_as_resolved": "26%"}, "refractive index": {"bar": "missed, with an error in a change of 4.1% among films, against a bar of 3.5% and 19% for predicting no change", "least_change_taken_as_resolved": "7%"}, "dielectric constant κ": {"bar": "missed, with an error in a change of 37% (45% among films), against a bar of 15% and 90% for predicting no change", "least_change_taken_as_resolved": "57%"}, "Tauc gap": {"bar": "missed, with an error in a change of 23%, against a bar of 9% and 39% for predicting no change", "least_change_taken_as_resolved": "26%"}, "mean bond length": {"bar": "missed, with an error in a change of 2.7% among films, against a bar of 2% and 22% for predicting no change", "least_change_taken_as_resolved": "4%"}, "mean coordination number": {"bar": "missed, with an error in a change of 13% (15% among films), against a bar of 10% and 69% for predicting no change", "least_change_taken_as_resolved": "17%"}}}, "atoms_in_the_cell": {"O": 66, "Ta": 22, "Zn": 11}, "density_g_per_cm3": 7.128, "youngs_modulus_gpa": 95.691, "mean_coordination": 5.273, "mean_bond_length_angstrom": 1.987, "formation_energy_ev_per_atom": -2.708, "bulk_modulus_gpa": 87.293, "shear_modulus_gpa": 36.321, "failures": [], "structure_from_the_learned_potential": {"cubic_cell_side_angstrom": 11.021, "positions_angstrom": {"O": [[4.065, 6.291, 2.671], [8.1, 6.247, 5.042], [1.757, 5.098, 8.724], [9.171, 3.572, 5.359], [10.754, 9.497, 9.386], [4.335, 4.447, 9.142], [7.249, 10.167, 1.301], [3.765, 9.362, 1.611], [7.904, 1.736, 6.65], [3.156, 3.447, 6.956], [10.992, 1.56, 7.979], [5.007, 0.336, 3.53], [9.423, 9.502, 7.264], [5.649, 3.238, 6.696], [6.982, 6.731, 2.196], [9.542, 6.744, 7.287], [0.076, 9.841, 1.508], [3.624, 2.71, 10.8], [1.622, 8.47, 4.523], [6.022, 9.067, 3.241], [4.029, 9.399, 5.38], [5.83, 8.045, 0.452], [0.259, 5.224, 5.972], [5.599, 6.065, 7.165], [0.509, 2.04, 2.076], [10.362, 10.046, 3.96], [4.256, 3.392, 4.462], [0.738, 2.476, 4.729], [8.43, 2.052, 9.331], [9.26, 1.794, 3.088], [8.604, 8.312, 10.595], [9.17, 8.109, 2.361], [5.505, 1.325, 1.341], [10.341, 4.008, 8.248], [5.689, 5.55, 4.579], [1.682, 0.052, 3.764], [2.047, 0.576, 0.34], [6.479, 8.553, 5.797], [4.96, 10.375, 10.76], [2.164, 9.155, 10.224], [5.419, 4.164, 1.852], [9.789, 3.572, 0.08], [3.208, 6.068, 5.801], [4.203, 8.384, 8.783], [7.441, 7.761, 8.365], [3.061, 0.99, 5.764], [1.583, 9.985, 6.994], [10.549, 6.815, 9.505], [3.648, 6.792, 0.313], [3.234, 1.524, 8.546], [9.724, 4.856, 2.959], [3.196, 2.29, 2.482], [10.633, 7.099, 4.377], [1.944, 4.447, 1.199], [5.478, 0.336, 6.397], [9.98, 0.954, 5.378], [1.221, 2.919, 10.138], [5.71, 1.725, 8.715], [1.093, 7.49, 1.86], [1.714, 5.618, 3.7], [7.617, 10.995, 4.689], [10.556, 0.836, 10.57], [6.712, 2.54, 3.881], [1.235, 7.26, 7.203], [6.33, 5.538, 10.755], [7.533, 4.514, 8.146]], "Ta": [[7.674, 8.372, 1.13], [5.338, 10.382, 1.852], [1.508, 6.68, 5.325], [4.329, 1.763, 7.055], [8.236, 1.902, 4.743], [2.089, 2.445, 0.875], [5.471, 6.08, 1.228], [0.031, 1.024, 3.682], [4.699, 4.841, 5.868], [2.355, 6.073, 1.972], [0.647, 10.378, 10.88], [3.977, 8.679, 10.728], [7.224, 2.674, 8.075], [2.826, 3.526, 8.969], [9.265, 8.146, 8.675], [5.868, 10.145, 4.964], [10.873, 8.473, 2.978], [10.28, 2.537, 9.675], [9.662, 5.349, 4.683], [5.118, 2.607, 2.763], [2.397, 10.204, 5.325], [0.09, 5.743, 8.092]], "Zn": [[10.752, 2.667, 6.462], [9.144, 10.069, 5.515], [5.653, 8.072, 7.543], [5.938, 5.427, 8.974], [6.566, 7.206, 4.155], [10.883, 10.739, 7.79], [2.559, 2.619, 4.504], [9.894, 3.314, 1.889], [7.659, 6.131, 6.972], [4.804, 1.232, 10.366], [2.242, 8.558, 8.26]]}}, "structure_relaxed_by_dft": {"cubic_cell_side_angstrom": 11.027, "positions_angstrom": {"O": [[4.046, 6.327, 2.692], [8.101, 6.244, 5.05], [1.765, 5.085, 8.717], [9.185, 3.576, 5.352], [10.769, 9.494, 9.422], [4.356, 4.434, 9.103], [7.251, 10.192, 1.287], [3.734, 9.41, 1.589], [7.918, 1.721, 6.65], [3.158, 3.425, 6.954], [11.023, 1.57, 7.974], [5.024, 0.354, 3.532], [9.413, 9.527, 7.311], [5.665, 3.217, 6.708], [6.979, 6.748, 2.222], [9.561, 6.766, 7.297], [0.106, 9.921, 1.582], [3.616, 2.735, 10.792], [1.635, 8.468, 4.509], [6.013, 9.086, 3.226], [4.029, 9.41, 5.36], [5.814, 8.071, 0.492], [0.252, 5.225, 5.972], [5.615, 6.055, 7.162], [0.507, 2.046, 2.058], [10.394, 10.053, 4.03], [4.275, 3.334, 4.498], [0.731, 2.477, 4.706], [8.438, 2.018, 9.328], [9.261, 1.777, 3.079], [8.612, 8.31, 10.629], [9.163, 8.174, 2.406], [5.475, 1.331, 1.327], [10.341, 4.011, 8.246], [5.697, 5.512, 4.563], [1.703, 0.067, 3.753], [2.072, 0.589, 0.321], [6.485, 8.551, 5.78], [4.993, 10.375, 10.74], [2.178, 9.178, 10.23], [5.396, 4.173, 1.889], [9.781, 3.571, 0.069], [3.209, 6.03, 5.775], [4.211, 8.399, 8.775], [7.444, 7.754, 8.388], [3.058, 0.971, 5.772], [1.572, 9.978, 6.994], [10.579, 6.832, 9.501], [3.649, 6.806, 0.322], [3.222, 1.503, 8.552], [9.681, 4.853, 2.936], [3.182, 2.307, 2.479], [10.651, 7.096, 4.373], [1.953, 4.466, 1.172], [5.482, 0.325, 6.405], [9.989, 0.97, 5.369], [1.215, 2.931, 10.141], [5.709, 1.706, 8.718], [1.068, 7.508, 1.849], [1.684, 5.604, 3.676], [7.617, 11.009, 4.684], [10.594, 0.839, 10.563], [6.73, 2.553, 3.864], [1.256, 7.256, 7.183], [6.312, 5.567, 10.782], [7.548, 4.503, 8.167]], "Ta": [[7.673, 8.39, 1.162], [5.336, 10.394, 1.837], [1.512, 6.672, 5.31], [4.332, 1.749, 7.062], [8.248, 1.912, 4.747], [2.07, 2.464, 0.881], [5.459, 6.079, 1.266], [0.028, 1.008, 3.674], [4.715, 4.828, 5.879], [2.344, 6.098, 1.959], [0.673, 10.388, 10.916], [4.004, 8.694, 10.72], [7.224, 2.66, 8.075], [2.836, 3.505, 8.978], [9.27, 8.153, 8.709], [5.868, 10.156, 4.958], [10.89, 8.503, 2.997], [10.281, 2.539, 9.664], [9.665, 5.357, 4.658], [5.118, 2.591, 2.783], [2.384, 10.205, 5.319], [0.109, 5.747, 8.083]], "Zn": [[10.766, 2.69, 6.458], [9.133, 10.098, 5.564], [5.673, 8.072, 7.548], [5.965, 5.416, 8.989], [6.561, 7.198, 4.174], [10.902, 10.745, 7.833], [2.561, 2.583, 4.503], [9.867, 3.295, 1.882], [7.689, 6.126, 6.987], [4.805, 1.249, 10.376], [2.232, 8.565, 8.269]]}}, "run_times": ["melt and quench on the learned potential PET-MAD-S 1.6 (with VASP's single points, to correct its pressure), 6 runs (99 to 101 atoms): 3,902 to 5,579 s each on 4 vCPUs (Intel Xeon).", "r²SCAN+rVV10 relaxation in VASP, 6 runs (99 to 101 atoms): 878 to 1,748 s each on 16 vCPUs (AMD EPYC, Intel Xeon).", "r²SCAN response to a field in VASP, 4 runs (99 to 101 atoms): 1,173 to 4,194 s each on 16 vCPUs (AMD EPYC, Intel Xeon).", "r²SCAN+rVV10 force constants in VASP, 4 runs (99 to 101 atoms): 1,387 to 2,171 s each on 16 vCPUs (AMD EPYC).", "r²SCAN+rVV10 elastic constants in VASP, 6 runs (99 to 101 atoms): 2,450 to 3,135 s each on 16 vCPUs (AMD EPYC, Intel Xeon).", "HSE06 levels in VASP, 4 runs (99 to 101 atoms): 305 to 367 s each on 16 vCPUs (AMD EPYC).", "r²SCAN optical spectrum in VASP, 4 runs (99 to 101 atoms): 902 to 1,400 s each on 16 vCPUs (AMD EPYC, Intel Xeon).", "r²SCAN response to a field in VASP (again, by damped steps, as the Born charges had missed their sum rule) (101 atoms): 3,759 s on 16 vCPUs (Intel Xeon)."]}